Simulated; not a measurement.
{"formula": "Ni(O2)2(SO4)2", "space_group": "P-1", "property": "plasma frequency and Fermi velocity", "method": {"name": "r²SCAN+rVV10", "program": "The DFT code and BoltzTraP2 26.3.1", "known_error": "In our tests on 28 metals, its plasma frequencies missed the measured ones by 13% in the median and were mostly too high, most of all in the magnets Fe and FeSn, at 1.7 and 2.6 times the measured."}, "notes": ["BoltzTraP2 interpolated the bands from 772 irreducible k-points. The sums over the Fermi surface are at 300 K, without spin–orbit coupling. The plasma frequency is Drude's, unscreened. All electrons are taken to have one mean free path λ, which isn't calculated. Correlations that make electrons heavier are left out.", "These are the figures of the magnetic order that is given, and can change much with that order.", "The remaining notes are on the crystal's structure and ground state.", "r²SCAN+rVV10 can give a metal moments that are too large, or that the real one lacks, and can choose the wrong order."], "caution": "Some of these results are doubtful; see the notes after them.", "values": {"plasma_frequency_eV": 0.26, "rms_fermi_velocity_1e5_m_per_s": 0.29, "resistivity_times_mean_free_path_1e-16_ohm_m2": 238, "lowest_plasma_frequency_eV": 0.03, "highest_plasma_frequency_eV": 0.42, "resistivity_times_mean_free_path_along_best_axis_1e-16_ohm_m2": 96.3, "resistivity_times_mean_free_path_along_worst_axis_1e-16_ohm_m2": null}, "structure": {"cell": {"a": 4.406, "b": 5.669, "c": 7.889, "alpha": 92.15, "beta": 95.23, "gamma": 96.98}, "sites": [["Ni", "1a", 0, 0, 0], ["S", "2i", 0.6079, 0.2403, 0.8684], ["O", "2i", 0.3302, 0.5635, 0.2355], ["O", "2i", 0.2115, 0.7387, 0.9565], ["O", "2i", 0.2875, 0.9918, 0.1931], ["O", "2i", 0.27, 0.2098, 0.8852], ["O", "2i", 0.117, 0.7685, 0.5702], ["O", "2i", 0.1305, 0.26, 0.5097]], "relaxed_in": "r²SCAN+rVV10", "starting_structure": "a calculated one from the Alexandria database"}, "ground_state": {"method": "r²SCAN+rVV10", "program": "dft", "energy_above_hull_meV_per_atom": 80, "magnetic_order": "antiferromagnetic"}, "notes_on_the_results": {"notes": ["The plasma frequency is 0.42 eV along a, 0.15 at 4° from the normal to the ac plane and 0.03 normal to the ab plane, with a root mean square of 0.26. On their own k-mesh, these sums have 0.40 states per eV and atom at the Fermi level.", "The resistivity times λ is 96.3 × 10⁻¹⁶ Ω m² along a, 474 at 4° from the normal to the ac plane and 11000 normal to the ab plane, with a harmonic mean of 238. A product of over 999 isn't given as a value, since it is only rough, and the k-mesh's noise can make it far too low.", "A plasma frequency under 0.2 eV may be mostly the k-mesh's noise.", "The remaining notes are on the crystal's structure and ground state.", "The crystal's relaxation moved far from the starting structure.", "The crystal's O₂ or O₃ groups have unpaired electrons, which r²SCAN+rVV10 spreads into a band. The superoxides of K, Rb and Cs are really insulators (Kováčik et al., 2012, arXiv:1206.1423), and this crystal may well be one too."]}, "run_times": {"this_property": ["r²SCAN+rVV10 single point with band energies, 6 runs (30 atoms, 252 k-points, spin-polarised): from 89 s (bands at 100 k-points) to 2.7 min (bands at 320 k-points) on 16 vCPUs (AMD EPYC), summing to 13 min.", "BoltzTraP2, band interpolation and Boltzmann transport, 3 runs (30 atoms, 12 bands): from 4 s (100 irreducible k-points) to 7 s (772 irreducible k-points) on 4 vCPUs (AMD EPYC), summing to 16 s.", "Together these used 3.4 vCPU-hours."]}}